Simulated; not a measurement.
{"formula": "Na2OsF6", "space_group": "P-31m", "property": "electric field gradients and quadrupole couplings", "method": {"name": "r²SCAN", "program": "dft", "known_error": "These runs use the DFT code's usual PAW data, as the ground state did."}, "notes": ["The gradients are for atoms at rest. Vzz is the tensor's principal value of largest size. A coupling is the size of eQVzz/h, for the isotope's tabulated quadrupole moment Q (Stone, IAEA, INDC(NDS)-0833, 2021).", "Spin–orbit coupling is left out, which can move the gradients at and beside Os. In our tests it moved some heavy elements' by next to nothing, and Bi's in Bi₂Se₃ by over half.", "We haven't compared a gradient at Os with measurement, so the known error doesn't cover it.", "The gradients are those of the magnetic state, whose order, uneven filling of the orbitals or slight distortion can give a site a gradient or an asymmetry that the structure's symmetry forbids. Where it makes a site's atoms differ, the largest is given. An NQR line leaves out the hyperfine field of that order, which would split it.", "The gradient at Os depends on how its open d shell is filled, which spin–orbit coupling, left out here, can change. In our tests on four salts of Fe with nearly degenerate d orbitals, the splittings were mostly 1.6 to 3 times too large.", "The remaining notes are on the crystal's structure and ground state.", "With spin–orbit coupling a gap in r²SCAN is usually too narrow, so it needn't be nearer the real one than the gap without.", "The magnetic orders were compared without spin–orbit coupling, which is strong on Os, and can change which is lowest.", "r²SCAN can choose the wrong magnetic order, or give one to a crystal that really has none."], "caution": "The crystal's structure or ground state is in some doubt; see the notes after the results.", "structure": {"cell": {"a": 5.508, "c": 4.494}, "sites": [["Na", "2c", "1/3", "2/3", 0], ["Os", "1b", 0, 0, 0.5], ["F", "6k", 0.3001, 0, 0.2682]], "relaxed_in": "r²SCAN", "starting_structure": "a calculated one, made by putting other elements into a structure from the Materials Project or the Crystallography Open Database and relaxing it with the learned potential PET-OMat"}, "values": {"sites": {"Na": {"Vzz_1e21_V_per_m2": 0.069, "asymmetry": 0.0, "isotope": "23Na", "quadrupole_coupling_size_MHz": 0.174, "highest_NQR_line_MHz": 0.087}, "Os": {"Vzz_1e21_V_per_m2": -46.0, "asymmetry": 0.0, "Vzz_axis": "along c", "isotope": "189Os", "quadrupole_coupling_size_MHz": 957, "highest_NQR_line_MHz": 479}, "F": {"Vzz_1e21_V_per_m2": 14.2, "asymmetry": 0.36}}}, "ground_state": {"method": "r²SCAN", "program": "dft", "energy_above_hull_meV_per_atom": 30, "magnetic_order": "antiferromagnetic", "kind_of_order_is_decided_in_this_method": false}, "notes_on_the_results": {"notes": ["By Löwdin's projections in the DFT code, Os's d orbitals hold 5.68 electrons, and dxy + dx²−y² − (dxz + dyz)/2 − dz² is −0.77, with z along the axis of Vzz. These counts move charge from anions to cations, so they compare only between sites with like neighbours, and to about 0.03 electron. A positive imbalance makes Vzz more positive, but uneven p orbitals, which aren't counted, often outweigh it.", "The remaining notes are on the crystal's structure and ground state.", "The magnetic order is undecided, since the lowest states are too close to rank with confidence.", "The gap depends on the order: in r²SCAN and on the same k-points, another state, with a net moment of 2.0 μB per formula unit, has a gap that is 0.09 eV narrower.", "Without a U, the gap in r²SCAN of a compound with moments on an open d shell can be several times too narrow.", "By the formula's charges, its Os has four 5d electrons, and in an octahedron spin–orbit coupling usually leaves such an ion with no moment (J = 0). So the real crystal may well have no moments on Os, and no order of them. In our tests K₂OsBr₆ and Ba₂YIrO₆ kept their moments even with the coupling, though both are really non-magnetic (Warzanowski et al., doi:10.1103/PhysRevB.108.125120, 2023; and Hammerath et al., arXiv:1707.06027, 2017)."]}, "run_times": {"this_property": ["r²SCAN single point with electric field gradients (18 atoms, 192 k-points, spin-polarised): 54 s on 4 vCPUs (Intel Xeon).", "r²SCAN single point (18 atoms, 192 k-points, spin-polarised): 84 s on 16 vCPUs (Intel Xeon).", "Together these used 26 vCPU-minutes."]}}